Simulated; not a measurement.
{"formula": "TmTe", "space_group": "Fm-3m", "property": "relaxed structure and ground state", "method": {"name": "BLYP", "program": "dft", "in_general": "The crystal is relaxed with density functional theory in a plane-wave PAW code, using BLYP, a GGA functional, with spin. DFT starts from a learned potential's guess (PET-MAD or PET-OMat) where that lies near the starting structure, and from the starting structure too where the guess goes far. A few collinear magnetic orders are tried wherever a moment survives, and the relaxation keeps the starting symmetry unless such an order lowers it. All this is at 0 K, for perfectly ordered crystals, without zero-point energy, spin–orbit coupling, a Hubbard U or long-range dispersion forces.", "caveats": ["The formation energy may be measured from another state of elemental Tm than the real one, which is trivalent (Temmerman et al., arXiv:cond-mat/0610263). With 4f in the valence, our tests mostly made that metal partly or wholly divalent.", "The ground state's runs didn't search the filling of the open d or f shell, so a state of lower energy, perhaps with a gap, may have been missed.", "Its ground states have the 4f electrons of Tm in the valence, without multiplets, so a moment is a spin moment alone. The real Tm²⁺ ion also has a larger orbital moment."]}, "notes": ["The formation energy may be measured from another state of elemental Tm than the real one, which is trivalent (Temmerman et al., arXiv:cond-mat/0610263). With 4f in the valence, our tests mostly made that metal partly or wholly divalent."], "caution": "Some of these results are doubtful; see the notes after them.", "values": {"volume_Å3_per_atom": 33.63, "density_g_per_cm3": 7.32, "formation_energy_eV_per_atom": -1.584, "band_gap_eV": 0.0, "magnetic_order": "ferromagnetic", "net_spin_moment_μB_per_formula_unit": 1.07, "largest_atomic_spin_moment_μB": 1.1}, "structure": {"cell": {"a": 6.456}, "sites": [["Tm", "4a", 0, 0, 0], ["Te", "4b", 0.5, 0.5, 0.5]], "relaxed_in": "BLYP", "starting_structure": "a measured one from the Crystallography Open Database", "before_relaxation": {"space_group": "Fm-3m", "cell": {"a": 6.338}, "sites": [["Tm", "4a", 0, 0, 0], ["Te", "4b", 0.5, 0.5, 0.5]]}}, "measured": ["Measured at an unlisted temperature: a = 6.338 Å (Abdusalyamova et al., Journal of Alloys and Compounds 205, 107, 1994; COD 1539394). The relaxed volume is 5.7% larger."], "notes_on_the_results": {"notes": ["Relaxed TmTe: space group Fm-3m, 2 atoms in the primitive cell, 33.63 Å³ per atom, 7.32 g/cm³", "Neighbours: Tm has 6 Te at 3.23 Å [TmTe₆ octahedron]. Te has 6 Tm at 3.23 Å.", "DFT ends in this structure both from the starting structure and from a learned potential's guess.", "Formation energy: −1.584 eV per atom, from hcp Tm (space group P6_3/mmc, ferromagnetic in BLYP) and trigonal Te (space group P3_121).", "Tm's 4f electrons are in the valence, without spin–orbit coupling or multiplets, so its moment is a spin moment alone. The real Tm²⁺ ion also has a larger orbital moment.", "Magnetism: undecided, since the lowest states are too close to rank with confidence. One has opposed spins and no net moment, and the results here are for another, which is ferromagnetic, with a net moment of 1.07 μB per formula unit (μ₀M = 0.186 T). The pairs that Te bridges at over 140° are Tm–Te–Tm at 6.46 Å (180°). The moments within atomic spheres, whose radii are about 0.4 of each atom's shortest bond and so grow with it, are Tm 1.10 μB.", "This is the lowest state found from 14 collinear starts. On the structure relaxed from parallel spins, rougher runs with fewer k-points give the states these energies in meV per Tm, by the share of Tm–Tm pairs that are opposed: parallel, 0; 7/12 at 4.56 Å and half at 6.46 Å, +3.0; half at 4.56 Å and all at 6.46 Å, +3.0; 2/3 at 4.56 Å and 1/3 at 6.46 Å, +5.4. With each relaxed and with the full k-points, the best other state lies 2.5 meV per Tm higher. The list leaves out further states, from +29 up.", "Band gap (BLYP): none, so it is a metal. The density of states at the Fermi level, averaged over about 0.1 eV, is 1.60 per eV per atom. Its spin polarisation is 90%, in favour of the minority spin."]}, "run_times": {"this_calculation": ["The learned potential PET-OMat, first guess at the structure, which DFT may not use (2 atoms): 6 s on 4 vCPUs (AMD EPYC).", "BLYP single point, 17 runs: from 3 s (2 atoms, 6×6×6 k-mesh, spin-polarised) to 2.5 min (4 atoms, 512 k-points, spin-polarised, light settings) on 4 vCPUs (Intel Xeon), summing to 6.9 min.", "BLYP single point, 3 runs (spin-polarised): from 30 s (8 atoms, 256 k-points, light settings) to 6.4 min (8 atoms, 1,024 k-points) on 16 vCPUs (Intel Xeon), summing to 9.7 min.", "BLYP relaxation, 5 runs (2 atoms, spin-polarised): from 12 s (8×8×8 k-mesh, 3 steps) to 77 s (15×15×15 k-mesh, 2 steps) on 4 vCPUs (Intel Xeon), summing to 3.9 min.", "BLYP relaxation (4 atoms, 2,048 k-points, spin-polarised, 3 steps): 78 s on 16 vCPUs (Intel Xeon).", "BLYP single point with band energies (2 atoms, 16×16×16 k-mesh, bands at 132 k-points, spin-polarised): 38 s on 4 vCPUs (Intel Xeon).", "Together these used 3.7 vCPU-hours."]}}